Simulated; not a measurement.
{"material": "amorphous Zn₆₄Sn₃₁In₅ oxide", "nominal_atomic_percent": {"In": 2.14, "O": 57.17, "Sn": 13.28, "Zn": 27.41}, "how_its_cells_were_made": "The learned potential PET-MAD-S 1.6 cooled 6 melts of about 98 atoms (starting temperature 3200 to 3800 K) at 71 to 83 K/ps, with its pressure corrected to DFT's, to 45% of their starting temperature, and then to 300 K in a few ps. VASP, in r²SCAN+rVV10 without spin, then relaxed each glass's atoms and volume at 0 K. Springs kept the hot anions from pairing. So fast a quench leaves more disorder than a real glass has, and the composition may really crystallise or unmix.", "cell": "Number 6 of 6. One cell's values scatter about the glass's.", "atoms_in_the_cell": {"In": 2, "O": 58, "Sn": 14, "Zn": 27}, "structure": {"method": "A learned potential's quench, last relaxed in r²SCAN+rVV10 by our DFT code.", "cubic_cell_side_angstrom": 10.764, "positions_angstrom": {"In": [[4.22, 7.93, 4.49], [7.7, 2.1, 10.5]], "O": [[8.65, 4.23, 4.32], [8.39, 0.56, 8.98], [5.2, 4.27, 2.54], [8.37, 10.36, 3.8], [4.07, 5.77, 0.2], [9.09, 1.07, 0.97], [9.99, 6.62, 0.24], [5.72, 8.2, 0.89], [6.14, 8.67, 4.1], [10.46, 8.13, 8.47], [0.23, 9.55, 3.07], [5.2, 9.43, 9.07], [7.87, 1.13, 5.97], [4.18, 3.15, 0.04], [1.8, 7.89, 1.68], [3.96, 3.63, 7.36], [8.84, 3.2, 7.23], [9.15, 3.72, 10.01], [7.54, 8.12, 8.86], [6.95, 6.67, 6.65], [0.61, 5.25, 5.36], [3.48, 9.81, 0.67], [5.33, 1.32, 7.4], [10.65, 0.23, 6.23], [3.72, 5.88, 5.24], [3.02, 1.29, 9.28], [10.11, 4.17, 1.75], [5.36, 0.86, 4.6], [6.17, 0.24, 1.88], [3.32, 9.68, 3.66], [4.09, 6.87, 2.72], [10.38, 6.65, 3.23], [8.47, 8.64, 1.41], [0.17, 2.53, 3.74], [1.12, 3.3, 7.23], [0.96, 2.44, 0.48], [7.0, 9.48, 6.82], [2.75, 7.77, 9.74], [0.09, 1.36, 8.74], [5.95, 1.05, 10.02], [2.66, 1.09, 2.39], [1.9, 6.12, 7.62], [7.13, 5.79, 10.37], [3.17, 3.41, 4.7], [2.75, 1.16, 5.85], [0.42, 9.72, 0.41], [2.0, 9.8, 8.0], [5.98, 3.75, 5.46], [7.6, 6.04, 2.28], [4.27, 8.7, 6.44], [1.75, 8.4, 5.62], [1.78, 4.75, 2.7], [7.27, 3.56, 1.22], [6.3, 3.65, 9.26], [4.66, 6.36, 8.04], [1.31, 4.89, 9.86], [9.67, 8.3, 5.79], [9.37, 5.73, 7.93]], "Sn": [[10.41, 8.0, 1.69], [10.54, 4.59, 3.64], [5.76, 8.02, 7.74], [2.39, 4.62, 6.4], [8.67, 5.12, 0.77], [6.86, 10.34, 5.03], [4.72, 2.37, 9.0], [8.7, 7.55, 7.35], [9.34, 1.24, 7.36], [5.62, 4.53, 0.45], [1.97, 9.91, 2.1], [3.73, 7.67, 0.81], [4.59, 2.27, 5.81], [3.61, 5.01, 3.38]], "Zn": [[4.59, 0.31, 2.88], [2.74, 7.82, 7.36], [1.26, 4.45, 0.92], [7.8, 3.01, 5.54], [7.93, 4.56, 8.63], [5.52, 5.22, 6.68], [7.02, 4.47, 3.29], [6.58, 0.01, 8.33], [0.4, 7.33, 4.82], [10.4, 2.14, 1.91], [6.93, 7.82, 2.58], [1.14, 8.83, 9.63], [1.92, 1.94, 4.13], [7.4, 7.74, 10.7], [2.77, 1.89, 0.52], [10.03, 10.18, 4.61], [0.14, 6.28, 9.16], [8.01, 10.53, 1.94], [0.32, 3.2, 9.48], [3.07, 5.8, 9.25], [2.83, 10.05, 5.65], [5.54, 10.15, 0.3], [10.18, 0.35, 10.27], [3.44, 10.12, 9.26], [0.4, 9.21, 6.95], [10.28, 4.4, 6.81], [1.76, 1.3, 7.64]]}}, "density": {"method": "The volume that VASP's r²SCAN+rVV10 gave after the learned potential's quench.", "known_error": "It was 4% from the measured density (root mean square) in 45 oxide glasses and dense films.", "g_per_cm3": 6.1}, "thermal_conductivity": {"method": "Calculated by the harmonic theory of Allen and Feldman, in r²SCAN+rVV10 without spin, by our plane-wave PAW DFT code. That relaxed the cell's atoms again at its volume, to 0.003 eV/Å, and found its force constants by perturbation theory, at 500 eV and Γ. They were interpolated to 4×4×4 wavevectors, with the long-ranged forces of the Born charges. A mode's diffusivity sums its couplings to the others by the heat flux, and we gave that sum's delta function a Gaussian's standard deviation of 0.95 meV, which is four spacings of the lower half of the modes. The modes have Bose–Einstein statistics, and the structure is frozen at every temperature. Anharmonicity, the long free paths of sound waves, any electrons' heat and a film's interfaces are left out.", "known_error": "It usually reads low, and it failed its check on films. For about 55 bulk oxide glasses at room temperature, it gave a median 0.8 of the measured value, and 0.65 to 1.1 for eight in ten. About a quarter of those were measured as diffusivities, which we multiplied by our own heat capacities. For 19 oxide and nitride films the median was 0.8 too, but that range was 0.5 to 1.6, and it predicted the changes between one laboratory's films no better than assuming none. In–Zn and In–Ga–Zn oxides read 0.45 to 0.75, and no oxide of Hf or Zr could be checked. Other temperatures are nearly unchecked, and the cold values can be much lower still, as Si₃N₄'s was at 100 K.", "at_300_k_w_per_m_k": 0.815, "along_x_y_and_z_at_300_k_w_per_m_k": [0.836, 0.78, 0.829], "by_temperature_w_per_m_k": {"100 K": 0.462, "150 K": 0.606, "200 K": 0.703, "250 K": 0.769, "300 K": 0.815, "400 K": 0.87, "500 K": 0.899, "600 K": 0.916}}, "dielectric_response": {"method": "Perturbation theory in r²SCAN+rVV10 by our DFT code, on a shifted 2×2×2 mesh, with the ions' part from the harmonic modes at Γ. One soft mode can dominate that part in a cell.", "known_error": "These weren't themselves checked against measurements. In 356 oxide cells both constants were a median 2% above those of a method in VASP, whose static constant erred by about 25% against measured oxides. That one was 1.6 to 1.8 times too high for five of nine films with much La or Zr, and only 0.4 to 0.6 of the four highest measured constants, those of Nb₂O₅, SrTa₂O₆, LaLuO₃ and a bismuth borate.", "electronic_dielectric_constant": 4.29, "static_dielectric_constant": 15.1, "mean_born_charges_e": {"In": 3.25, "O": -2.08, "Sn": 3.96, "Zn": 2.17}}, "run_times": ["r²SCAN+rVV10 relaxation, perturbation theory with a field and Allen–Feldman sums in our DFT code (101 atoms): 672 s on 16 vCPUs (AMD EPYC)."]}